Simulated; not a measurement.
{"formula": "La3CuSnSe7", "space_group": "P6_3", "property": "Seebeck coefficient against doping and temperature", "of": {"carriers": "holes"}, "method": {"name": "Boltzmann equation at a constant relaxation time, on HSE06's bands with spin–orbit coupling, as our own script fitted them to its levels and r²SCAN's", "program": "The DFT code and BoltzTraP2 26.3.1", "known_error": "In our only tests with gaps over 1 eV in r²SCAN, on three oxides and TiCoSb, whose gaps reach 2.2 eV, it fell short of all 14 measured coefficients, typically by a third."}, "notes": ["BoltzTraP2 interpolated the bands from 186 k-points that symmetry leaves distinct, and misses further points near the edges by about 2 meV.", "Each mass is that of one parabolic band with as many holes and the same conductivity or Seebeck coefficient.", "The values without an axis are for grains of all orientations side by side.", "While one sign of carrier conducts, the coefficient depends on how the relaxation time changes with energy, and not on its length. The second set of values has scattering in proportion to the density of states, which in doped crystals missed measurements by more, nearly always falling short, and sometimes had the wrong sign.", "The highest power factor is sought among the dopings of 10¹⁷ to 10²¹ per cm³ that give the coefficient the carriers' own sign, and leave the Fermi level within 0.5 eV of the gap.", "Doping only moves the Fermi level in the static crystal's bands, which is crude at 10²¹ per cm³. Phonon drag and polarons are left out, and whether the crystal can be so doped or so heated isn't calculated.", "The remaining notes are on the crystal's structure and ground state.", "r²SCAN+rVV10 puts Cu's and Ag's filled d levels too high, so such a compound's gap is typically 0.6 to 1.1 eV too narrow, and can close."], "structure": {"cell": {"a": 10.719, "c": 6.313}, "sites": [["La", "6c", 0.1372, 0.3561, 0], ["Cu", "2a", 0, 0, 0.4624], ["Sn", "2b", "1/3", "2/3", 0.5805], ["Se", "2b", "1/3", "2/3", 0.1865], ["Se", "6c", 0.0858, 0.5702, 0.7452], ["Se", "6c", 0.099, 0.2532, 0.475]], "relaxed_in": "r²SCAN+rVV10", "starting_structure": "a calculated one from the Materials Project"}, "values": {"net_doping_per_cm3": [1e+18, 1e+19, 1e+20, 1e+21], "seebeck_coefficient_microvolt_per_K": {"300 K": [529, 332, 148, 31], "600 K": [613, 415, 222, 61], "900 K": [660, 462, 266, 88]}, "seebeck_coefficient_with_scattering_by_density_of_states_microvolt_per_K": {"300 K": [467, 274, 106, -11], "600 K": [556, 358, 167, 6], "900 K": [603, 405, 210, 30]}, "seebeck_coefficient_by_axis_microvolt_per_K": {"a": {"300 K": [524, 328, 148, 26], "600 K": [611, 413, 220, 52], "900 K": [655, 457, 261, 76]}, "c": {"300 K": [540, 342, 149, 42], "600 K": [618, 420, 226, 79], "900 K": [672, 474, 279, 110]}}, "conductivity_over_relaxation_time_1e18_per_ohm_m_s": {"300 K": [0.031, 0.31, 3.0, 20], "600 K": [0.027, 0.27, 2.6, 17], "900 K": [0.022, 0.22, 2.1, 15]}, "conductivity_over_relaxation_time_by_axis_1e18_per_ohm_m_s": {"a": {"300 K": [0.033, 0.32, 3.1, 21], "600 K": [0.028, 0.28, 2.7, 18], "900 K": [0.023, 0.22, 2.2, 14]}, "c": {"300 K": [0.027, 0.27, 2.8, 19], "600 K": [0.025, 0.25, 2.4, 17], "900 K": [0.021, 0.21, 2.0, 15]}}, "fermi_level_below_the_valence_band_top_eV": {"300 K": [-0.09, -0.03, 0.05, 0.24], "600 K": [-0.24, -0.12, 0.01, 0.22], "900 K": [-0.42, -0.24, -0.05, 0.19]}, "conductivity_mass_in_electron_masses": {"300 K": [0.92, 0.92, 0.93, 1.4], "600 K": [1.0, 1.0, 1.1, 1.6], "900 K": [1.3, 1.3, 1.3, 1.9]}, "seebeck_mass_in_electron_masses": {"300 K": [1.3, 1.3, 1.3, 1.0], "600 K": [1.3, 1.3, 1.2, 1.0], "900 K": [1.2, 1.2, 1.2, 1.0]}, "highest_power_factor_over_relaxation_time_1e10_W_per_m_K2_s": {"300 K": 6.6, "600 K": 14, "900 K": 18}, "doping_at_that_power_factor_per_cm3": {"300 K": 1e+20, "600 K": 2e+20, "900 K": 3e+20}, "seebeck_coefficient_at_that_power_factor_microvolt_per_K": {"300 K": 145, "600 K": 165, "900 K": 179}, "gap_of_these_bands_eV": 2.05}, "ground_state": {"method": "r²SCAN+rVV10", "program": "dft", "energy_above_hull_meV_per_atom": 0, "magnetic_order": "none"}, "notes_on_the_results": {"notes": ["The bands are r²SCAN's, corrected by a fit to HSE06's own levels at 46 k-points. Near the edges the fit misses a point that is left out of it by about 10 meV, on average.", "The bands have a gap of 2.05 eV, against a gap of 1.52 eV in r²SCAN with spin–orbit coupling. HSE06 places f bands only roughly, so these results would be unreliable if the narrow f bands of La lay near a band edge, which this calculation doesn't tell.", "Within 0.3 eV of their top, the valence bands have maxima at Γ (one valley, shared by 2 bands). Near the conduction band's bottom the fit misses one of HSE06's own levels by 66 meV."]}, "run_times": {"this_property": ["r²SCAN single point, 2 runs (24 atoms): 25 s (36 k-points) and 38 s (96 k-points) on 4 vCPUs (Intel Xeon 6975P-C).", "r²SCAN single point with band energies, 2 runs (24 atoms, 36 k-points): 56 s (bands at 18 k-points) and 82 s (bands at 38 k-points) on 4 vCPUs (AMD EPYC 9R45).", "r²SCAN+SOC single point with band energies, 8 runs (24 atoms, 36 k-points): from 71 s (bands at 4 k-points) to 4.2 min (bands at 39 k-points) on 16 vCPUs, summing to 18 min.", "Gaussian-process model of a hybrid's correction to the bands, 4 runs: 1 to 6 s each on 4 vCPUs (Intel Xeon), summing to 12 s.", "HSE06+SOC single point with band energies, 7 runs (24 atoms, 12 k-points, bands at 6 k-points, light settings): 20 to 67 min each on 8 vCPUs, summing to 5.2 h.", "BoltzTraP2, band interpolation and Boltzmann transport (24 atoms, 34 bands, 186 irreducible k-points): 4 s on 4 vCPUs (Intel Xeon).", "BoltzTraP2, band interpolation and search for valleys (24 atoms, 34 bands, 186 irreducible k-points): 2 s on 4 vCPUs (Intel Xeon).", "Together these used 47 vCPU-hours."]}}